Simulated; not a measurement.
{"step": "BH3* → BH2* + H*", "covered_by": "hfac*, 2 in the cell, or 1.3 a nm²", "abbreviations": {"hfac": "hexafluoroacetylacetonate, C5HO2F6"}, "face": "Ru(0001)", "about": "Part of a network of reactions for the thermal atomic layer deposition of Ru on itself. The slab was cut from the crystal at rev-vdW-DF2's lattice (a = 2.711, c = 4.276 Å), and is 6.4 Å thick, with its lowest 50% of atoms held. In rev-vdW-DF2's tests of this slab with Cl, CO and an adatom, a finer k-mesh than the energies' moved an energy of adsorption by up to 0.01 eV (0.5%), a wider cell (where the site was the same) by 0.01 eV (0.6%), and more held layers by 0.07 eV (3.3%), where the percentages are of those energies' mean size.", "method": "Plane-wave PAW DFT in our DFT code. rev-vdW-DF2 made the structures and vibrations, from starts that learned potentials proposed, and r²SCAN+rVV10, optB88-vdW and RPBE are single points on those structures. optB88-vdW is close kin to rev-vdW-DF2, so their agreement shows little. RPBE has no dispersion, so it binds large fragments too weakly, to the slab and to each other. A star marks what is adsorbed. Energies are electronic, with no zero-point energy unless they say so. PET-MAD ran with D3 dispersion. The slab is Ru100, with its lowest 50 atoms held, in a cell of 1.59 nm² by 25 Å, with a dipole correction. Its k-mesh is 2×2 shifted for structures and 3×3 shifted for energies, which are extrapolated from a Gaussian smearing of 0.2 eV. Each energy had a search for lower electronic states. rev-vdW-DF2's also tested for a magnet, and the other methods have spin only where it found one. In a bond or a structure the slab's atoms are marked (s) and the layer's (l), and z is from the slab's highest atom under the layer alone. Atoms count as bonded within 1.22 times the sum of their covalent radii plus 0.1 Å, and hollows of different stacking aren't told apart. Wavenumbers are with the slab held still, so by the reduced mass the stretch of a bond to one of its atoms is too low, by up to about half where that atom is much the lighter. The layer is held still too, so the stretch of a heavy atom's bond to one of its light atoms can be several times too low. The layer's copies are spectators, and whatever the equation names is added to them. Every structure has that same count, which stay whole on the slab but are arranged anew, and its energy is taken against the layer alone, as its own search arranged it, which needn't be the lowest way. What is added can squeeze the spectators into the rest of a small cell, which can cost more than on a wide face at this coverage. Only a metal atom that is added, bare or in a complex, may bond to spectators, and not if one of its ligands is their like. Any other bond to one counts as another species, and so as another step. Whether such a layer would form, or last at a process's temperature, isn't tested here. Each reactant and product is at its lowest found, in a cell of its own with the whole layer.", "the_layer_alone_in_rev-vdW-DF2": {"copies_by_their_bonds": {"C to 1 Ru (×2); C to 2 Ru; O to 2 Ru (×2)": 2}}, "search": "The learned potential PET-MAD began 18 scans and 40 guesses with the bonds half made, tried tops in 64 further arrangements of the spectators, and refined the lowest. DFT tried 3 of its lowest paths, and a lower one may exist. Moves between sites, of the spectators too, are taken to be faster than the step.", "known_errors": ["Against 15 barriers of small molecules on Ru, Rh, Ir and NiAl, derived from measurements (three are those of functionals that match molecular beams, one of them RPBE), the mean absolute error was 0.41 eV (46% of the mean size) in rev-vdW-DF2, 0.50 (55%) in r²SCAN+rVV10, 0.35 (39%) in optB88-vdW and 0.16 (18%) in RPBE. On average rev-vdW-DF2 put the 7 from the gas 0.56 eV (77%) too low, the 5 splittings on the surface 0.29 eV (31%) too low and the 3 recombinations 0.28 eV (22%) too high. In rev-vdW-DF2, 29 differences between them of over 0.2 eV (0.87 on average) were 58% off, and 86% had the right sign. So rev-vdW-DF2 missed our pass mark (0.2 eV and 25%, with differences under 50% off and 85% right in sign). RPBE met it. Trends between faces are barely tested. No measured case had a halogen, a precursor or a large ligand, or was on Mo or a silicide.", "That check is of clean faces. Among spectators only two values were checked, water's binding among O on Ru and CO's barrier to burning among O on Rh (with 0.44 of a layer, against the measured 0.5), and the mean absolute error was 0.18 eV (20% of the mean size) in rev-vdW-DF2, 0.33 (37%) in r²SCAN+rVV10, 0.18 (21%) in optB88-vdW and 0.27 (30%) in RPBE. These are too few for a pass.", "A lower arrangement may exist. A fragment that is no step's reactant has seldom had such a start.", "Of 161 random states and tops on covered faces, a search twice as long from another seed found one lower by over 0.1 eV for 29 (18%), by 1.12 eV at most, and only a higher one for 25. It found one for 1 of the 2 that had none.", "In 14 random cases with no spin in the narrower cells, VASP's r²SCAN+rVV10 gave the saddles' heights over their two ends within 0.008 eV of this program's on average (1.0% of their mean size), and 0.04 eV at worst."], "outcome": "The top is a saddle that was converged on DFT's forces, with a negative curvature along its mode. DFT relaxations from its two sides gave the structures before and after it. Those could stop at 0.05 eV/Å, so either may be a shelf and no true minimum.", "top_above_the_reactants_eV": {"covered": {"rev-vdW-DF2": 0.31, "r²SCAN+rVV10": 0.29, "optB88-vdW": 0.33, "RPBE": 0.34, "range": "0.05 eV, 16% of their mean size (0.04 eV without RPBE)"}, "clean": {"rev-vdW-DF2": 0.31, "r²SCAN+rVV10": 0.28, "optB88-vdW": 0.32, "RPBE": 0.33}}, "top_above_the_free_molecule_eV": {"covered": {"rev-vdW-DF2": -2.75, "r²SCAN+rVV10": -3.11, "optB88-vdW": -2.5, "RPBE": -2.06, "range": "1.05 eV, 40% of their mean size (0.61 eV without RPBE)", "signs": "agree"}, "clean": {"rev-vdW-DF2": -2.7, "r²SCAN+rVV10": -3.06, "optB88-vdW": -2.44, "RPBE": -2.04}}, "top_above_the_products_eV": {"covered": {"rev-vdW-DF2": 0.21, "r²SCAN+rVV10": 0.22, "optB88-vdW": 0.19, "RPBE": 0.19, "range": "0.03 eV, 15% of their mean size (0.03 eV without RPBE)"}, "clean": {"rev-vdW-DF2": 0.23, "r²SCAN+rVV10": 0.23, "optB88-vdW": 0.21, "RPBE": 0.21}}, "reaction_energy_eV": {"covered": {"rev-vdW-DF2": 0.1, "r²SCAN+rVV10": 0.07, "optB88-vdW": 0.13, "RPBE": 0.16, "range": "0.09 eV, 78% of their mean size (0.06 eV without RPBE)", "signs": "agree"}, "clean": {"rev-vdW-DF2": 0.08, "r²SCAN+rVV10": 0.05, "optB88-vdW": 0.11, "RPBE": 0.12}}, "rise_of_the_top_from_the_clean_face_eV": {"rev-vdW-DF2": -0.06, "r²SCAN+rVV10": -0.05, "optB88-vdW": -0.07, "RPBE": -0.02, "range": "0.05 eV, of values near zero (0.02 eV without RPBE)", "signs": "too near zero to tell"}, "rates": {"about": "By transition-state theory, at kT/h over the highest in free energy of the top and the two sides, with no tunnelling, diffusion or count of equivalent paths. Where two fragments meet, a constant is per site, and is to be multiplied by both coverages. The adsorbate's atoms vibrate harmonically on a rigid slab, with imaginary modes and those under 50 cm⁻¹ raised to that, which understates the entropy of what is loosely bound. They leave out the layer's own vibrations and the entropy of its arrangements.", "°C": [200, 300, 400], "forward": {"rev-vdW-DF2_zero_point_change_to_the_top_eV": -0.1, "rev-vdW-DF2_prefactor_over_the_top_at_300_°C_per_s": "1.9e+13", "log10_rate_constant_per_s": {"rev-vdW-DF2": [10.9, 11.4, 11.7], "r²SCAN+rVV10": [11.2, 11.6, 11.9], "optB88-vdW": [10.7, 11.2, 11.6], "RPBE": [10.5, 11.1, 11.5], "range": [0.7, 0.5, 0.4], "range_without_RPBE": [0.5, 0.4, 0.3]}}, "backward": {"rev-vdW-DF2_zero_point_change_to_the_top_eV": -0.02, "rev-vdW-DF2_prefactor_over_the_top_at_300_°C_per_s": "1.6e+13", "log10_rate_constant_per_s": {"rev-vdW-DF2": [11.1, 11.5, 11.8], "r²SCAN+rVV10": [11.1, 11.5, 11.8], "optB88-vdW": [11.3, 11.7, 12.0], "RPBE": [11.4, 11.8, 12.0], "range": [0.3, 0.3, 0.2], "range_without_RPBE": [0.2, 0.2, 0.2]}}, "from_the_gas": {"about": "Of an ideal gas that is trapped at every collision, and then either leaves or takes this step, on 15 sites a nm². It assumes a free way to where the path begins, which may be a ready hole in the layer, so the real chance may be orders of magnitude lower.", "collisions_per_site_and_s_at_10_Pa": [22000.0, 20000.0, 18000.0], "log10_chance_per_collision_if_the_way_in_is_free": {"rev-vdW-DF2": [0.0, 0.0, 0.0], "r²SCAN+rVV10": [0.0, 0.0, 0.0], "optB88-vdW": [0.0, 0.0, 0.0], "RPBE": [0.0, 0.0, 0.0], "range": [0.0, 0.0, 0.0], "range_without_RPBE": [0.0, 0.0, 0.0]}}}, "in_rev-vdW-DF2": {"apart": {"BH3*": "B to 3 Ru; H to 1 Ru (×3)", "BH2*": "B to 3 Ru; H to 1 Ru (×2)", "H*": "H to 3 Ru"}, "along_the_path": {"before": {"eV_against_the_top_on_the_structures_mesh": -0.32, "parting_B1–H4_Å": 1.31, "bonded": "B to 3 Ru; H to 1 Ru (×3)"}, "top": {"eV_against_the_top_on_the_structures_mesh": 0.0, "parting_B1–H4_Å": 2.18, "bonded": "B to 3 Ru; H to 1 Ru (×3)"}, "after": {"eV_against_the_top_on_the_structures_mesh": -0.15, "parting_B1–H4_Å": 3.13, "bonded": "B to 3 Ru; H to 1 Ru (×2); H to 3 Ru"}}, "at_the_top": {"bonds_to_the_slab_Å": {"B1–Ru(s)": [2.08, 2.08, 2.1], "H2–Ru(s)": [1.86], "H3–Ru(s)": [1.87], "H4–Ru(s)": [1.64]}, "own_bonds_Å": {"B1–H2": 1.31, "B1–H3": 1.31}, "bader_charge_e": -0.22, "bader_charges_e": {"B1": 0.73, "H2": -0.41, "H3": -0.41, "H4": -0.13}, "work_function_eV": {"the_layer_alone": 5.59, "with_it": 5.54}, "wavenumbers_cm-1": "297i 246 399 424 515 560 680 755 1131 1836 1854 1896", "to_the_nearest_spectators_Å": ["H3–F(l) 2.92", "H4–F(l) 3.15"], "structure_Å": "B1 0.00 0.00 1.24; H2 0.10 1.20 1.75; H3 -0.99 -0.68 1.76; H4 1.89 -1.05 1.54; Ru(s) -1.40 -0.81 -0.06; Ru(s) 1.45 -0.83 -0.02; Ru(s) 0.03 1.62 -0.06; F(l) -3.62 0.12 2.74; F(l) 3.20 -3.72 2.57"}}, "notes": ["Some of the clean face's values are from a cell of another width."], "doubts": ["The barrier to getting through the layer from the gas has no estimate here, and may be what limits this step."], "run_times": ["a search for a fragment's layers with the learned potential PET-MAD (212 atoms): 6,185 s on 16 vCPUs (AMD EPYC).", "anneals by molecular dynamics, and relaxations with a learned potential, and not DFT (128 atoms): 89 s on one shared H100.", "relaxations with a learned potential, and not DFT (128 atoms): 2 s on one shared H100.", "rev-vdW-DF2 relaxation of a slab in our DFT code, 4 runs (128 atoms): 179 to 399 s each on 16 vCPUs (AMD EPYC, Intel Xeon).", "a run of our DFT code that needed more memory, 2 runs (128 to 132 atoms): 363 to 1,428 s each on 16 vCPUs (AMD EPYC).", "rev-vdW-DF2 single point on a slab in our DFT code, with a search for lower electronic states, 2 runs (128 to 132 atoms): 419 to 447 s each on 32 vCPUs (AMD EPYC).", "a search for a fragment's poses with the learned potential PET-MAD (104 atoms): 178 s on 16 vCPUs (AMD EPYC).", "a search for a step's saddles with the learned potential PET-MAD, 2 runs (104 to 132 atoms): 896 to 974 s each on 16 vCPUs (Intel Xeon).", "a search for a fragment's poses among spectators with the learned potential PET-MAD (132 atoms): 395 s on 16 vCPUs (AMD EPYC).", "rev-vdW-DF2 search for a saddle and its ends in our DFT code, with the learned potential PET-MAD choosing the steps (132 atoms): 1,584 s on 16 vCPUs (AMD EPYC).", "rev-vdW-DF2 single point on a slab in our DFT code, with a search for lower electronic states, 2 runs (128 atoms): 69 to 893 s each on 16 vCPUs (AMD EPYC).", "r²SCAN+rVV10 single point on a slab in our DFT code, with a search for lower electronic states, 2 runs (128 to 132 atoms): 479 to 574 s each on 16 vCPUs (AMD EPYC, Intel Xeon).", "optB88-vdW single point on a slab in our DFT code, with a search for lower electronic states, 2 runs (128 to 132 atoms): 141 to 153 s each on 16 vCPUs (AMD EPYC).", "RPBE single point on a slab in our DFT code, with a search for lower electronic states, 2 runs (128 to 132 atoms): 119 to 169 s each on 16 vCPUs (AMD EPYC, Intel Xeon).", "rev-vdW-DF2 force constants of an adsorbate by finite differences in our DFT code (132 atoms): 1,443 s on 16 vCPUs (Intel Xeon)."]}